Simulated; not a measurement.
{"formula": "WO2", "space_group": "P2_1/c", "property": "relaxed structure and ground state", "method": {"name": "r²SCANh", "program": "dft", "in_general": "The crystal is relaxed with density functional theory in a plane-wave PAW code, using r²SCANh, a hybrid of r²SCAN with a tenth of exact exchange, with spin. DFT starts from a learned potential's guess (PET-MAD or PET-OMat) where that lies near the starting structure, and from the starting structure too where the guess goes far. A few collinear magnetic orders are tried wherever a moment survives, and the relaxation keeps the starting symmetry unless such an order lowers it. All this is at 0 K, for perfectly ordered crystals, without zero-point energy, spin–orbit coupling, a Hubbard U or long-range dispersion forces. Here r²SCAN relaxes each crystal first and searches its magnetic orders. r²SCANh then relaxes it again on a coarser k-mesh, and its energy is corrected to the usual mesh by the change that r²SCAN shows between the two. That leaves an error of about 2 meV per atom in an insulator, and up to 20 in a metal. Where both functionals give a crystal no moments and a gap of over 0.15 eV, and r²SCAN shows that the coarser mesh displaces its structure, that is corrected in the same way."}, "notes": ["r²SCANh began from r²SCAN's result, and ran on a coarser k-mesh. Its energy is corrected to the usual mesh by the change that r²SCAN shows between the two, which in a metal leaves it uncertain by 5 to 20 meV per atom."], "caution": "Some of these results are doubtful; see the notes after them.", "structure": {"cell": {"a": 5.541, "b": 4.908, "c": 5.662, "beta": 120.91}, "sites": [["W", "4e", 0.2276, 0.0078, 0.2124], ["O", "4e", 0.1147, 0.72, 0.3777], ["O", "4e", 0.3889, 0.1981, 0.5921]], "relaxed_in": "r²SCANh", "starting_structure": "a guess that was made from an entry of the Crystallography Open Database, and that a learned potential may have relaxed", "before_relaxation": {"space_group": "P2_1/c", "cell": {"a": 5.564, "b": 4.899, "c": 5.664, "beta": 120.44}, "sites": [["W", "4e", 0.2309, 0.0088, 0.2162], ["O", "4e", 0.1138, 0.7212, 0.3793], ["O", "4e", 0.3901, 0.1981, 0.5916]]}}, "values": {"volume_Å3_per_atom": 11.01, "density_g_per_cm3": 10.85, "formation_energy_eV_per_atom": -2.055, "magnetic_order": "none"}, "notes_on_the_results": {"notes": ["Relaxed WO₂: space group P2_1/c, 12 atoms in the primitive cell, 11.01 Å³ per atom, 10.85 g/cm³", "Neighbours: W has 6 O at 1.97 to 2.08 Å and 1 W at 2.43 Å [WO₆ octahedron, angles 83 to 105°]. O1 has 3 W (1 at 1.97, 1 at 1.99 and 1 at 2.00 Å). O2 has 3 W (1 at 1.99 and 2 at 2.08 Å).", "Formation energy: −2.055 eV per atom, from bcc W (space group Im-3m) and O₂ molecules.", "Magnetism: no moments. No lower state with moments came from a search in r²SCAN, or from a start with high spins in r²SCANh.", "r²SCAN had relaxed the crystal to 11.09 Å³ per atom.", "Band gap (r²SCANh): not settled. The run ends with no gap, but an unscreened hybrid keeps a slight overlap of bands that its start had, so a gap of a few tenths of an eV isn't ruled out."]}, "run_times": {"this_calculation": ["The learned potential PET-MAD, first guess at the structure, which DFT may not use (12 atoms): 10 s on 4 vCPUs (Intel Xeon).", "r²SCAN single point, 9 runs (12 atoms): from 4 s (120 k-points, light settings) to 12 s (144 k-points, light settings) on 4 vCPUs, summing to 66 s.", "r²SCAN single point, 5 runs: from 4 s (12 atoms, 120 k-points, spin-polarised, light settings) to 13 s (24 atoms, 72 k-points, spin-polarised, light settings) on 16 vCPUs, summing to 44 s.", "r²SCAN relaxation (12 atoms, 288 k-points, 7 steps): 15 s on 16 vCPUs (Intel Xeon).", "r²SCAN+U single point, 10 runs: from 4 s (12 atoms, 120 k-points, light settings) to 12 s (12 atoms, 120 k-points, spin-polarised, light settings) on 4 vCPUs (AMD EPYC), summing to 77 s.", "r²SCAN+U single point, 12 runs: from 5 s (24 atoms, 72 k-points, spin-polarised, light settings) to 21 s (12 atoms, 672 k-points) on 16 vCPUs, summing to 2.4 min.", "r²SCAN+U single point (12 atoms, 120 k-points, spin-polarised, light settings): 12 s on 16 vCPUs (AMD EPYC).", "r²SCAN+U search for the lowest filling of the orbitals (24 atoms, 12 k-points, spin-polarised, light settings): 53 s on 4 vCPUs (AMD EPYC).", "r²SCANh single point, 8 runs: from 58 s (12 atoms, 96 k-points) to 13 min (24 atoms, 48 k-points, spin-polarised) on 16 vCPUs, summing to 42 min.", "PBEsol+U single point, 3 runs (spin-polarised): from 5 s (12 atoms, 3×3×3 k-mesh) to 5 s (24 atoms, 12 k-points) on 4 vCPUs (AMD EPYC), summing to 15 s.", "PBEsol+U search for the lowest filling of the orbitals (24 atoms, 12 k-points, spin-polarised, light settings): 27 s on 4 vCPUs (AMD EPYC).", "r²SCANh relaxation (12 atoms, 96 k-points, 8 steps): 5.2 min on 16 vCPUs (AMD EPYC).", "Together these used 14 vCPU-hours."]}}